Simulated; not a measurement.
{"formula": "Cd4TeSe3", "space_group": "Pmm2", "property": "point defect", "of": {"defect": "interstitial Te"}, "method": {"name": "HSE06 supercell at one k-point, with the atoms held where r²SCAN+rVV10 left them after a search in PBEsol, and corrected for its size", "program": "VASP 6.6.1, with our DFT code for the band gap and the permittivities, and pydefect 0.10.1 for the correction", "known_error": "This sort of defect wasn't checked systematically, but donors' levels deeper than 0.1 eV were 0.3 eV from measured ones on average, and anion vacancies' 0.5 eV."}, "notes": ["Charges from +4 to −2 were calculated, in a supercell of 48 atoms whose images lie 10.7 Å apart. There, at one mean-value k-point, away from Γ, VASP relaxed 32 defect structures with PBEsol, and then, with r²SCAN+rVV10, the best at each charge that the defect held. A relaxation stops, often at its first step in the second functional, once it is predicted to gain under 4 meV more in the first or 8 meV in the second, and that gain is counted. One that runs out of steps may have up to 50 meV left. The size correction (after Kumagai and Oba) uses a static permittivity of 10.1 to 10.2 by axis.", "Only its likeliest places were calculated, so a lower one may have been missed. Only the nearest neighbours are listed, so longer bonds may be left out.", "The remaining notes are on the crystal's structure and ground state.", "Without spin–orbit coupling, a narrow gap in r²SCAN+rVV10 of a compound of Sb, Te, Hg or Tl can be too wide as well as too narrow.", "With spin–orbit coupling a gap in r²SCAN+rVV10 is usually too narrow, so it needn't be nearer the real one than the gap without."], "structure": {"cell": {"a": 4.391, "b": 8.786, "c": 6.187}, "sites": [["Cd", "1a", 0, 0, 0], ["Cd", "1b", 0, 0.5, 0.038], ["Cd", "2h", 0.5, 0.2616, 0.5377], ["Te", "1c", 0.5, 0, 0.2792], ["Se", "1d", 0.5, 0.5, 0.278], ["Se", "2g", 0, 0.2585, 0.7789]], "relaxed_in": "r²SCAN+rVV10", "starting_structure": "a calculated one from the Materials Project"}, "values": {"host_band_gap_eV": 1.28, "stable_charges": [2, 0], "further_charges_may_be_stable": true, "transition_levels": [{"charges": "+2/0", "above_valence_band_eV": 0.56, "below_conduction_band_eV": 0.72}]}, "ground_state": {"method": "r²SCAN+rVV10", "program": "our DFT code", "energy_above_hull_meV_per_atom": 8, "magnetic_order": "none"}, "notes_on_the_results": {"notes": ["VASP then ran HSE06 on three of the defect's structures and on the perfect cell, with the atoms held. Those are the states that were stable in r²SCAN or might become so, and the hybrid hasn't tested any other charge. The valence-band top is the perfect cell's highest level, moved by r²SCAN's step from its k-point to the true top, and the gap of 1.3 eV is HSE06's by our DFT code. These values leave out spin–orbit coupling, which narrows the ground state's gap by 0.12 eV.", "As the Fermi level rises through the gap, the defect's charge goes from +2 to 0. (+2/0) lies 0.56 eV above the valence-band top and 0.72 eV below the conduction-band bottom. It takes more than one electron at once, but there the charge +1 lies 0.10 eV higher, so near that a negative U isn't shown. No negative state was found to be stable in the gap.", "Counting from the valence-band top, the study from r²SCAN+rVV10's energies, in the same gap, has (+2/0) at 0.50 eV.", "At a charge of 0, it has 1 Se at 2.55 Å and 2 Cd at 2.74 to 2.82 Å, and one Se atom has moved 1.5 Å away from it. At a charge of +2, it has 2 Te at 2.78 Å and 1 Cd at 2.91 Å, and one Cd atom has moved 1.8 Å away from it."]}, "run_times": {"this_property": ["Our DFT code, r²SCAN single point, 2 runs (8 atoms): 9 s (54 k-points) and 18 s (144 k-points) on 4 vCPUs (Intel Xeon 6975P-C).", "Our DFT code, r²SCAN single point with band energies, 3 runs (8 atoms): from 12 s (96 k-points, bands at 4 k-points) to 24 s (108 k-points, bands at 4 k-points) on 4 vCPUs, summing to 55 s.", "Our DFT code, HSE06 single point (8 atoms, 90 k-points): 1.7 min on 16 vCPUs (AMD EPYC).", "Our DFT code, r²SCAN DFPT Γ-point phonons, permittivity and Born charges with their ground state (8 atoms, 96 k-points, 350-point k-mesh for the density and further k-points of its own for the field's response): 2.7 min on 16 vCPUs (Intel Xeon).", "pydefect, finite-size charge corrections, 31 runs: 2 to 3 s each on 4 vCPUs, summing to 70 s.", "Its runs, timed or not, include those on the perfect crystal, and the semilocal search for the defect's structures."]}}